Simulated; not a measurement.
{"formula": "SmScO3", "space_group": "Pnma", "property": "the electronic and static permittivities, Born charges and optical vibrations at Γ", "method": {"name": "the dielectric response, starting from the crystal as relaxed in HSEsol", "program": "our DFT code", "run_in": "HSEsol", "by_quantity": ["birefringence: HSEsol, of the electrons alone, at long wavelengths; in size", "refractive index: HSEsol, of the electrons alone, at long wavelengths"], "in_general": "Perturbation theory gives the electronic permittivity and, except in most magnets, the Born charges. Where it can't take the ground state's functional, another stands in. Harmonic vibrations give the ions' part. Against measurements, r²SCAN's electronic permittivity was typically 5% off (HSE06's 2%), at worst 31% high or 66% low, and the top frequency 3%. Across 120 crystals, r²SCAN's static permittivity was typically 4% off below 20, and 21% above. Our DFT code gives the electrons' response and force constants. A repeat uses VASP. Our own scripts take slopes where runs give only forces or Berry phases, impose symmetry and sum rules, find the modes, and apply Gonze and Lee's formulas.", "caveats": ["Our DFT code calculated the response to a field and the vibrations at Γ by perturbation theory in HSEsol, for the relaxed crystal. The force constants come from a coarser k-mesh than usual, and are corrected by the change that r²SCAN shows between the two. The field's k-mesh was a little too coarse. So the response is corrected by two thirds of the change that r²SCAN shows from that mesh to a converged one, since HSE06's electronic permittivity changed by about that share in our tests.", "Our PAW files hold the 4f electrons of Sm in the core, as those of a trivalent ion, so its 4f moments and levels are left out unless a method treats that shell by name."]}, "structure": {"cell": {"a": 5.721, "b": 7.892, "c": 5.466}, "sites": [["Sm", "4c", 0.0601, 0.25, 0.4818], ["Sc", "4a", 0, 0, 0], ["O", "4c", 0.454, 0.25, 0.6168], ["O", "8d", 0.1984, 0.5616, 0.6964]], "relaxed_in": "HSEsol", "starting_structure": "a measured one from the Crystallography Open Database"}, "values": {"electronic_permittivity": 4.23, "static_permittivity": 21.8, "refractive_index": 2.057, "birefringence": 0.051, "lowest_optical_vibration_at_Γ_in_cm⁻¹": 88, "highest_vibration_at_Γ_without_the_longitudinal_shift_in_cm⁻¹": 689, "highest_vibration_at_Γ_with_the_longitudinal_shift_in_cm⁻¹": 699}, "notes_on_the_results": {"notes": ["Our DFT code calculated the response to a field and the vibrations at Γ by perturbation theory in HSEsol, for the relaxed crystal. The force constants come from a coarser k-mesh than usual, and are corrected by the change that r²SCAN shows between the two. The field's k-mesh was a little too coarse. So the response is corrected by two thirds of the change that r²SCAN shows from that mesh to a converged one, since HSE06's electronic permittivity changed by about that share in our tests. Uncorrected, its mean is 4.22.", "Electronic permittivity ε∞, with the ions held: 4.28 along a, 4.10 along b and 4.31 along c, with a mean of 4.23. Well below the gap and above the vibrations, the mean gives a refractive index of 2.057, and the birefringence is 0.051.", "Born charges in e, as means over directions: Sm +3.88 (principal values +3.55, +3.88 and +4.22), Sc +3.89, O1 −2.61 (principal values −3.00, −2.87 and −1.96), O2 −2.58 (principal values −3.18, −2.43 and −2.13).", "Static permittivity, with the ions free and the cell held: 19.3 along a, 23.4 along b and 22.5 along c, with a mean of 21.8. Of the 17.5 that the ions add to the mean, 3.76 comes from the vibration at 144 cm⁻¹ (kinetic energy 67% O, 21% Sm and 13% Sc), 3.16 from that at 177 cm⁻¹ (55% O, 29% Sm and 16% Sc) and 1.63 from that at 207 cm⁻¹ (40% O, 34% Sm and 26% Sc). The lowest vibration that adds 0.1 or more is at 108 cm⁻¹ (83% Sm and 13% Sc), and adds 0.21. The polar vibrations' mean frequency, weighted by what each adds and taken over inverse squares, is 203 cm⁻¹.", "Optical vibrations at Γ, without the longitudinal shift, run from 88 to 689 cm⁻¹, and number 57. The lowest one's kinetic energy is 77% Sm and 17% O, and the highest one's 100% O. With the field that a long polar wave brings, the highest frequency in any direction is 699 cm⁻¹, and that vibration's kinetic energy is 76% O and 20% Sc."]}, "run_times": {"this_calculation": ["Our DFT code, HSEsol DFPT Γ-point phonons with their ground state (20 atoms, 3×3×3 k-mesh): 34 min on 16 vCPUs (AMD EPYC).", "Our DFT code, r²SCAN DFPT Γ-point phonons with their ground state, 2 runs (20 atoms): 79 s (3×3×3 k-mesh) and 4.1 min (36 k-points) on 16 vCPUs.", "Our DFT code, HSEsol single point (20 atoms, 18 k-points): 2.0 min on 16 vCPUs (Intel Xeon).", "Our DFT code, HSEsol DFPT permittivity and Born charges with their ground state (20 atoms, 18 k-points): 13 min on 16 vCPUs (AMD EPYC).", "Our DFT code, r²SCAN DFPT permittivity and Born charges with their ground state, 2 runs (20 atoms): 24 s (18 k-points) and 59 s (36 k-points, 144-point k-mesh for the field's response in a reduced basis) on 16 vCPUs (AMD EPYC).", "Together these used 15 vCPU-hours."]}}